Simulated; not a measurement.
{"formula": "KLaPaS4", "space_group": "Imma", "property": "refractive index and optical absorption", "method": {"name": "r²SCAN+rVV10 by independent particles, moved to HSE06's gap, without excitons, local fields, phonons or spin–orbit coupling", "program": "dft", "known_error": "We have no test on magnets, and in our tests on 54 other crystals with direct gaps over 1.2 eV, it missed the refractive index measured below the gap by 3% on average."}, "notes": ["Spin–orbit coupling, which is left out, splits a partly filled f shell, and may change the gap and this spectrum markedly.", "The onsets share the error of HSE06's gap. We have no test on such magnets, and in our tests on four magnetic dioxides of actinides HSE06 missed the measured gap by 0.3 eV on average.", "The remaining notes are on the crystal's structure and ground state.", "Few compounds of Pa have been made, so a missing competing phase is likelier than usual.", "A partly filled 5f shell has several states in r²SCAN, and a calculation can end in one that is up to 0.1 eV per atom above the lowest, with another gap and another ranking of the magnetic orders.", "r²SCAN puts the filled 5f levels of protactinium too high and the empty ones too low, so the real gap may be much wider than r²SCAN's.", "The ground state's two gaps alone don't show whether spin–orbit coupling has inverted the bands.", "With spin–orbit coupling a gap in r²SCAN+rVV10 is usually too narrow, unless the bands are inverted, so it needn't be nearer the real one than the gap without.", "r²SCAN+rVV10 can choose the wrong magnetic order, or give one to a crystal that really has none."], "caution": "Some of these results are doubtful; see the notes after them.", "structure": {"cell": {"a": 8.403, "b": 8.687, "c": 12.149}, "sites": [["K", "4e", 0, 0.25, 0.6268], ["La", "4a", 0, 0, 0], ["Pa", "4c", 0.25, 0.25, 0.25], ["S", "8h", 0, 0.0429, 0.2386], ["S", "8i", 0.223, 0.25, 0.0266]], "relaxed_in": "r²SCAN+rVV10", "starting_structure": "a calculated one from the Alexandria database"}, "values": {"refractive_index_at_long_wavelengths": 2.1, "electronic_permittivity": 4.4, "refractive_index_at_589_nm": 2.2, "refractive_index_at_589_nm_by_polarisation": {"along a": 2.27, "along b": 2.11, "along c": 2.21}, "birefringence_at_long_wavelengths": 0.043, "birefringence_at_589_nm": 0.16, "abbe_number": null, "onset_of_direct_absorption_at_1_per_μm_eV": 1.88, "onset_above_band_gap_eV": 0.08, "onset_of_direct_absorption_at_10_per_μm_eV": 4.51, "direct_absorption_at_589_nm_per_μm": 2.4, "efficiency_of_an_ideal_solar_cell_0.5_μm_thick_by_direct_absorption_percent": 19.0}, "ground_state": {"method": "r²SCAN+rVV10", "program": "dft", "energy_above_hull_meV_per_atom": 123, "magnetic_order": "ferromagnetic", "kind_of_order_is_decided_in_this_method": false}, "notes_on_the_results": {"notes": ["Every transition is moved up by 1.30 eV, which makes the least direct gap 1.80 eV, as in HSE06. That is also its band gap.", "The transition across r²SCAN+rVV10's least direct gap, at Γ, is forbidden or nearly so: its Kane energy 2|p|²/m is under 0.01 eV. The first transition at that point whose mean Kane energy is 1 eV or more lies 2.74 eV higher.", "Some polarisation reaches 1 per μm at 1.85 eV, and at 2.00 eV all of them do, a spread of 0.15 eV. By axis, it is first reached at 2.00 eV along a, 1.85 eV along b and 1.96 eV along c.", "Up to 9 eV, the mean ε₂, smoothed by 0.1 eV, has 5 peaks, of which the lowest in energy and the most prominent are 0.47 at 2.1 eV, 5.9 at 5.9 eV, 5.9 at 7.2 eV and 5.3 at 8.6 eV.", "Light of 589 nm lies above the direct gap, so the index there is the real part of a complex one, which we haven't tested and which can change fast with the wavelength. The mean index doesn't rise from 656 nm to 486, where it is 2.25 and 2.14, so it has no Abbe number.", "Sunlight (AM1.5G) offers 19.7 mA/cm² above the band gap of 1.80 eV, of which a film 500 nm thick on a mirror, with no reflection at its front, absorbs 13.9. With only the radiative loss of a perfect absorber with that gap, a film's efficiency would be 19.0%. That is as uncertain as the absorption near the edge.", "The shift exceeds the gap that it corrects, so the strength of the absorption near the edge is uncertain. Where that absorption is strong, the index is uncertain too, even at long wavelengths. In a magnet one shift for all transitions is crude, and those within an ion's own shell, which colour many such crystals, are missing. With Pa, spin–orbit coupling could lower the edge by anything from almost nothing to about 1.2 eV, and no value from this spectrum is corrected for that. If p, d or f levels of Pa form a band edge, spin–orbit coupling mixes them, which can brighten a weak or forbidden transition, though not one that parity forbids, and can shrink the spread between polarisations. r²SCAN+rVV10 misplaces the f levels of La and Pa, so the transitions from or to them are unreliable.", "The remaining notes are on the crystal's structure and ground state.", "The ground state's moments on protactinium are the spins alone, without the orbital moments that spin–orbit coupling brings. The real moments on protactinium, and their order, may be quite different, or they may vanish.", "The magnetic order is undecided, since the lowest states are too close to rank with confidence.", "The gap depends on the order: in r²SCAN+rVV10 and on the same k-points, another state, with opposed spins and no net moment, has a gap that is 0.08 eV wider."]}, "run_times": {"this_property": ["HSE06 single point with band energies, 2 runs (14 atoms, 16 k-points, bands at 3 k-points, spin-polarised): 3.7 to 4.6 min each on 16 vCPUs (Intel Xeon).", "PBEsol+U single point, 2 runs (14 atoms, 2×2×2 k-mesh, spin-polarised): 34 s to 2.4 min each on 4 vCPUs (Intel Xeon).", "PBEsol+U search for the lowest filling of the orbitals (14 atoms, 2×2×2 k-mesh, spin-polarised, light settings): 62 s on 4 vCPUs (Intel Xeon).", "r²SCAN+rVV10 single point with independent-particle optics, 2 runs (14 atoms, 128 k-points, spin-polarised): 2.5 min (1 k-point for the optics, 67 empty bands) and 19 min (125 empty bands, k·p interpolation between the k-points) on 16 vCPUs (Intel Xeon).", "Together these used 8.2 vCPU-hours."]}}